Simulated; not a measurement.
{"formula": "ZrGeTe4", "space_group": "Cmc2_1", "property": "relaxed structure and ground state", "method": {"name": "PBEsol", "program": "dft", "in_general": "The crystal is relaxed with density functional theory in a plane-wave PAW code, using PBEsol, a GGA functional, with spin. DFT starts from a learned potential's guess (PET-MAD or PET-OMat) where that lies near the starting structure, and from the starting structure too where the guess goes far. A few collinear magnetic orders are tried wherever a moment survives, and the relaxation keeps the starting symmetry unless such an order lowers it. All this is at 0 K, for perfectly ordered crystals, without zero-point energy, spin–orbit coupling, a Hubbard U or long-range dispersion forces.", "caveats": ["Spin–orbit coupling, which is left out, may narrow or close this gap. In our tests on 257 tellurides, pooled over methods from PBE and r²SCAN to hybrids and G₀W₀, it took 0.2 eV off the gap in the median, and up to 0.6."]}, "structure": {"cell": {"a": 3.958, "b": 15.94, "c": 10.903}, "sites": [["Zr", "4a", 0, 0.1511, 0], ["Ge", "4a", 0, 0.271, 0.1891], ["Te", "4a", 0, 0.1185, 0.7258], ["Te", "4a", 0, 0.2209, 0.4262], ["Te", "4a", 0, 0.3987, 0.6897], ["Te", "4a", 0, 0.4839, 0.4689]], "relaxed_in": "PBEsol", "starting_structure": "a measured one from the Crystallography Open Database", "before_relaxation": {"space_group": "Cmc2_1", "cell": {"a": 3.979, "b": 15.93, "c": 10.996}, "sites": [["Zr", "4a", 0, 0.1516, 0], ["Ge", "4a", 0, 0.2722, 0.1904], ["Te", "4a", 0, 0.1187, 0.7267], ["Te", "4a", 0, 0.221, 0.4236], ["Te", "4a", 0, 0.4, 0.6875], ["Te", "4a", 0, 0.4846, 0.4709]]}}, "values": {"volume_Å3_per_atom": 28.66, "density_g_per_cm3": 6.51, "formation_energy_eV_per_atom": -0.524, "band_gap_eV": 0.16, "least_direct_gap_eV": 0.26, "magnetic_order": "none"}, "measured": ["Measured at 150 K: a = 3.979 Å, b = 15.930 Å and c = 10.996 Å (Lee et al., Acta Crystallographica E, 2007; COD 2215468). The relaxed volume is 1.3% smaller. In the measured cell, the relaxed fractional coordinates put every atom within 0.04 Å of its measured place."], "notes_on_the_results": {"notes": ["Relaxed ZrGeTe₄: space group Cmc2_1, 12 atoms in the primitive cell, 28.66 Å³ per atom, 6.51 g/cm³", "Neighbours: Zr has 1 Ge at 2.81 Å and 7 Te at 2.94 to 3.03 Å. Ge has 5 Te (2 at 2.68, 1 at 2.71 and 2 at 3.35 Å) and 1 Zr at 2.81 Å [2 more Te at 3.49 Å]. Te1 has 2 Ge at 2.68 Å (95° apart) and 1 Zr at 3.03 Å. Te2 has 1 Ge at 2.71 Å and 2 Zr at 2.95 Å. Te3 has 1 Te at 2.76 Å, 2 Zr at 2.97 Å and 2 Ge at 3.35 Å. Te4 has 1 Te at 2.76 Å and 2 Zr at 2.94 Å. The shortest Zr–Zr distance is 3.96 Å and Ge–Ge 3.96 Å.", "The strongest bonds, judged by their lengths, form layers, and the shortest contact between those is Te–Te at 3.57 Å.", "DFT ends in this structure both from the starting structure and from a learned potential's guess.", "Formation energy: −0.524 eV per atom, from hcp Zr (space group P6_3/mmc), Ge (space group Fd-3m) and trigonal Te (space group P3_121).", "Magnetism: no moments survive from a start with parallel spins.", "Band gap (PBEsol): 0.16 eV, indirect, from the zone-boundary point k = (0, 1, 0) to the zone-boundary point k = (0, 0, 0.5). The least direct gap is 0.26 eV, at the zone-boundary point k = (0, 1, 0). Spin–orbit coupling, which is left out, may narrow or close this gap. In our tests on 257 tellurides, pooled over methods from PBE and r²SCAN to hybrids and G₀W₀, it took 0.2 eV off the gap in the median, and up to 0.6. Here k is in the reciprocal axes of the conventional cell."]}, "run_times": {"this_calculation": ["PBEsol single point, 6 runs (12 atoms): from 11 s (40 k-points, light settings) to 48 s (160 k-points) on 4 vCPUs, summing to 2.6 min.", "PBEsol relaxation, 3 runs (12 atoms): from 14 s (48 k-points, 4 steps) to 40 s (81 k-points, 9 steps) on 4 vCPUs (AMD EPYC), summing to 75 s.", "PBEsol relaxation (12 atoms, 120 k-points, 2 steps): 14 s on 16 vCPUs (AMD EPYC).", "PBEsol single point with band energies (12 atoms, 80 k-points, bands at 100 k-points): 21 s on 16 vCPUs (AMD EPYC).", "PBEsol single point with band energies (12 atoms, 80 k-points, bands at 19 k-points): 20 s on 4 vCPUs (AMD EPYC).", "Together these used 26 vCPU-minutes."]}}